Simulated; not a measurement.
{"formula": "AgRuTeO6", "space_group": "P-31c", "property": "relaxed structure and formation energy", "method": {"name": "r²SCAN", "program": "dft", "known_error": "On oxides and halides in our tests, it missed measured formation enthalpies by 0.07 eV per atom and volumes by 1% on average. Its competing phases and elements may have used any of our builds. Put on one zero, their energies agreed within 0.13 meV per atom in nine of ten, but about one magnetic run in fifty ended in another state."}, "notes": ["A learned potential took the relaxation's first steps, and DFT finished it. No distortion of lower symmetry was looked for, except any that an order of spins or orbitals brings, so the crystal may be unstable against one.", "The values with spin–orbit coupling rest on a further run, with no atom moved and the spins started along c. All the others leave it out.", "The hull is built from a list of measured and predicted phases of these elements, in the same method. Most of those were relaxed by a learned potential and then loosely by DFT, which in a few left the potential's cell as it was.", "In our tests the cohesive energies of 22 transition metals missed by 0.4 eV per atom on average, and a compound carries its elements' errors in proportion.", "The formation energy is relative to fcc Ag, hcp Ru, trigonal Te and O₂ molecules.", "Our list of phases has no other structure of this formula, so none was compared.", "Its gap is called direct or indirect in the zone of the magnetic cell, which is twice as large as the crystal's primitive cell and folds its bands.", "The magnetic orders were compared without spin–orbit coupling, which is strong on Ru, and can change which is lowest.", "r²SCAN can choose the wrong magnetic order, or give one to a crystal that really has none."], "caution": "Some of these results are doubtful; see the notes after them.", "values": {"formation_energy_eV_per_atom": -0.895, "energy_above_hull_meV_per_atom": 0, "cohesive_energy_eV_per_atom": 4.06, "band_gap_eV": 0.23, "gap_is_direct": true, "least_direct_gap_eV": 0.23, "density_g_per_cm3": 6.15, "volume_Å3_per_atom": 12.97, "magnetic_order": "antiferromagnetic", "kind_of_order_is_decided_in_this_method": true, "net_moment_μB_per_formula_unit": 0.0, "formation_energy_with_spin_orbit_eV_per_atom": -0.887, "band_gap_with_spin_orbit_eV": 0.22, "dimensions_of_bonding": 3, "is_polar": false, "nearest_neighbours_Å": {"Te–O": 1.95, "Ru–O": 1.96, "Ag–O": 2.41}, "neighbours": {"Ag": "6 O at 2.41 Å [AgO₆ octahedron]", "Ru": "6 O at 1.96 Å [RuO₆ octahedron, angles 80 to 95°]", "Te": "6 O at 1.95 Å [TeO₆ octahedron, angles 80 to 95°]", "O": "1 Te at 1.95 Å, 1 Ru at 1.96 Å (Te–O–Ru 100°) and 1 Ag at 2.41 Å"}, "shortest_distances_of_other_pairs_Å": {"Ag–Ru": 3.9}, "lowest_mixture_of_other_formulas": [{"formula": "AgTeO4", "space_group": "P2_1/c", "share_of_atoms": 0.667, "formation_energy_eV_per_atom": -0.724, "structure_is_by_analogy": true}, {"formula": "RuO2", "space_group": "P4_2/mnm", "share_of_atoms": 0.333, "formation_energy_eV_per_atom": -1.193, "structure_is_from": "the Materials Project"}], "energy_above_that_mixture_meV_per_atom": -15}, "structure": {"cell": {"a": 5.192, "c": 10.003}, "sites": [["Ag", "2b", 0, 0, 0], ["Ru", "2c", "1/3", "2/3", 0.25], ["Te", "2d", "2/3", "1/3", 0.25], ["O", "12i", -0.0016, 0.372, 0.1432]], "relaxed_in": "r²SCAN", "before_relaxation": {"source": "a calculated one from the Alexandria database", "space_group": "P-31c", "cell": {"a": 5.273, "c": 10.039}, "sites": [["Ag", "2b", 0, 0, 0], ["Ru", "2c", "1/3", "2/3", 0.25], ["Te", "2d", "2/3", "1/3", 0.25], ["O", "12i", 0.0007, 0.3755, 0.1412]]}}, "notes_on_the_results": {"notes": ["Through its 6 O, Ag shares corners with 6 Ru and 6 Te. Through its 6 O, Ru shares edges with 3 Te, and corners with 6 Ag. Through its 6 O, Te shares edges with 3 Ru, and corners with 6 Ag.", "A non-collinear magnetic order, of which none was calculated, is likely to be lower.", "In its magnetic order, a distortion shifts atoms by up to 0.02 Å, which is averaged out in the structure that is given.", "Spin–orbit coupling changes the gap by at most a third, and on average narrows the direct gaps by under a third of the least one, so the bands are taken not to be inverted by it. Its band edges weren't searched for again with spin–orbit coupling, so its gap with that may be too wide.", "Without a U, the gap in r²SCAN of a compound with moments on an open d shell can be several times too narrow."]}, "run_times": {"relaxation_and_ground_state": ["The learned potential PET-MAD, first guess at the structure, which DFT may not use (18 atoms): 11 s on 4 vCPUs (AMD EPYC).", "r²SCAN single point, 2 runs (18 atoms): 12 s (48 k-points, spin-polarised) and 12 s (150 k-points, light settings) on 4 vCPUs (AMD EPYC).", "r²SCAN single point, 13 runs (spin-polarised): from 5 s (18 atoms, 150 k-points, light settings) to 30 s (36 atoms, 96 k-points, light settings) on 16 vCPUs, summing to 3.7 min.", "r²SCAN relaxation, 2 runs (spin-polarised, 6 steps): 23 s (18 atoms, 196 k-points) and 31 s (36 atoms, 54 k-points) on 16 vCPUs (AMD EPYC).", "r²SCAN single point with band energies, 3 runs (36 atoms, spin-polarised): from 18 s (36 k-points, bands at 12 k-points) to 79 s (90 k-points, bands at 120 k-points) on 16 vCPUs (AMD EPYC), summing to 2.2 min.", "r²SCAN+SOC single point with band energies (36 atoms, 36 k-points, bands at 12 k-points): 5.8 min on 16 vCPUs (AMD EPYC).", "Together these used 3.4 vCPU-hours."]}}